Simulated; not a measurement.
{"series": "Au adatoms at steps of Rh", "what_changes": "the step", "about": "These values are gathered from the members' own records, and the series may have further members that aren't given here. A pair of members is compared in the methods that have both. The methods disagree on it if two put it in opposite orders, each by more than any stated margin, and it's otherwise too close to tell if one is within that margin. Signs are counted likewise. A percentage is null where the mean size is within the margin. Agreement between methods doesn't show that they're right.", "quantities": [{"quantity": "barrier for hopping along the step's foot, in eV", "methods_and_checks": ["Plane-wave PAW in the DFT code. Sites and paths were searched on a learned potential that was corrected to each member's first method, and were converged in every semilocal one, while any hybrid's values are single points. The steps lie only four to six rows apart, and wider terraces weren't tried. That, the slab's thinness and its k-mesh can each move a small value by a large part of itself. A barrier for hopping is the highest saddle on the lowest route that was found from the adatom's lowest site to a copy of it, less that site's energy. Against 5 measured barriers along steps, r²SCAN+rVV10's median error is 35% (0.27 eV), and against 10 measured Ehrlich–Schwoebel barriers it is 0.15 eV (120% of their mean size), with 0.68 eV the worst. PBEsol's are 39% and 136%, and RPBE's 30% and 98%. Always guessing the median measured value would err by 18% and 0.05 eV (44%), so both miss our marks. It was noticed afterwards that one measured descent probably counts from a trap at the step's brink. Counted so, r²SCAN+rVV10's median error falls to 0.10 eV (85%), which still misses. Real steps have kinks, at which descent can be easier."], "members": [{"member": "a B step (with a triangular microfacet) of Rh(111)", "note": "Its own record lists a doubt.", "PBEsol": 0.591, "r²SCAN+rVV10": 0.546, "RPBE": 0.426}, {"member": "a close-packed step of Rh(100)", "note": "Its own record lists a doubt.", "PBEsol": 0.418, "r²SCAN+rVV10": 0.39, "RPBE": 0.299}, {"member": "an A step (with a square microfacet) of Rh(111)", "note": "Its own record lists a doubt.", "PBEsol": 0.443, "r²SCAN+rVV10": 0.403, "RPBE": 0.333}], "agreement": {"margin": 0.02, "all methods": {"on_each_member's_sign": {"agree": 3, "disagree": 0}, "on_each_pair's_order": {"agree": 2, "disagree": 0, "too_close_to_tell": 1}}, "r²SCAN+rVV10 against PBEsol": {"on_each_member's_sign": {"agree": 3, "disagree": 0}, "on_each_pair's_order": {"agree": 2, "disagree": 0, "too_close_to_tell": 1}, "mean_difference": -0.0377, "mean_absolute_difference_as_percent_of_the_mean_size": 7.8, "mean_absolute_difference_in_changes_between_members_as_percent_of_their_mean_size": 9.8}, "RPBE against PBEsol": {"on_each_member's_sign": {"agree": 3, "disagree": 0}, "on_each_pair's_order": {"agree": 3, "disagree": 0}, "mean_difference": -0.131, "mean_absolute_difference_as_percent_of_the_mean_size": 27.1, "mean_absolute_difference_in_changes_between_members_as_percent_of_their_mean_size": 31.8}}}, {"quantity": "Ehrlich–Schwoebel barrier, by a hop, in eV", "methods_and_checks": ["Plane-wave PAW in the DFT code. Sites and paths were searched on a learned potential that was corrected to each member's first method, and were converged in every semilocal one, while any hybrid's values are single points. The steps lie only four to six rows apart, and wider terraces weren't tried. That, the slab's thinness and its k-mesh can each move a small value by a large part of itself. An Ehrlich–Schwoebel barrier is the descent's saddle less that of the terrace's hop. Against 5 measured barriers along steps, r²SCAN+rVV10's median error is 35% (0.27 eV), and against 10 measured Ehrlich–Schwoebel barriers it is 0.15 eV (120% of their mean size), with 0.68 eV the worst. PBEsol's are 39% and 136%, and RPBE's 30% and 98%. Always guessing the median measured value would err by 18% and 0.05 eV (44%), so both miss our marks. It was noticed afterwards that one measured descent probably counts from a trap at the step's brink. Counted so, r²SCAN+rVV10's median error falls to 0.10 eV (85%), which still misses. Real steps have kinks, at which descent can be easier."], "members": [{"member": "a B step (with a triangular microfacet) of Rh(111)", "note": "Its own record lists a doubt.", "PBEsol": 0.263, "r²SCAN+rVV10": 0.307, "RPBE": 0.147}, {"member": "a close-packed step of Rh(100)", "note": "Its own record lists a doubt.", "PBEsol": 0.142, "r²SCAN+rVV10": 0.208, "RPBE": 0.066}, {"member": "an A step (with a square microfacet) of Rh(111)", "note": "Its own record lists a doubt.", "PBEsol": 0.145, "r²SCAN+rVV10": 0.174, "RPBE": 0.042}], "agreement": {"margin": 0.02, "all methods": {"on_each_member's_sign": {"agree": 3, "disagree": 0}, "on_each_pair's_order": {"agree": 2, "disagree": 0, "too_close_to_tell": 1}}, "r²SCAN+rVV10 against PBEsol": {"on_each_member's_sign": {"agree": 3, "disagree": 0}, "on_each_pair's_order": {"agree": 2, "disagree": 0, "too_close_to_tell": 1}, "mean_difference": 0.0463, "mean_absolute_difference_as_percent_of_the_mean_size": 25.3, "mean_absolute_difference_in_changes_between_members_as_percent_of_their_mean_size": 30.6}, "RPBE against PBEsol": {"on_each_member's_sign": {"agree": 3, "disagree": 0}, "on_each_pair's_order": {"agree": 2, "disagree": 0, "too_close_to_tell": 1}, "mean_difference": -0.0983, "mean_absolute_difference_as_percent_of_the_mean_size": 53.6, "mean_absolute_difference_in_changes_between_members_as_percent_of_their_mean_size": 33.1}}}, {"quantity": "Ehrlich–Schwoebel barrier, by exchange, in eV", "methods_and_checks": ["Plane-wave PAW in the DFT code. Sites and paths were searched on a learned potential that was corrected to each member's first method, and were converged in every semilocal one, while any hybrid's values are single points. The steps lie only four to six rows apart, and wider terraces weren't tried. That, the slab's thinness and its k-mesh can each move a small value by a large part of itself. An Ehrlich–Schwoebel barrier is the descent's saddle less that of the terrace's hop. Against 5 measured barriers along steps, r²SCAN+rVV10's median error is 35% (0.27 eV), and against 10 measured Ehrlich–Schwoebel barriers it is 0.15 eV (120% of their mean size), with 0.68 eV the worst. PBEsol's are 39% and 136%, and RPBE's 30% and 98%. Always guessing the median measured value would err by 18% and 0.05 eV (44%), so both miss our marks. It was noticed afterwards that one measured descent probably counts from a trap at the step's brink. Counted so, r²SCAN+rVV10's median error falls to 0.10 eV (85%), which still misses. Real steps have kinks, at which descent can be easier."], "members": [{"member": "a B step (with a triangular microfacet) of Rh(111)", "note": "Its own record lists a doubt.", "PBEsol": 0.625, "r²SCAN+rVV10": 0.558, "RPBE": 0.618}, {"member": "an A step (with a square microfacet) of Rh(111)", "note": "Its own record lists a doubt.", "PBEsol": 0.713, "r²SCAN+rVV10": 0.651, "RPBE": 0.7}], "agreement": {"margin": 0.02, "all methods": {"on_each_member's_sign": {"agree": 2, "disagree": 0}, "on_each_pair's_order": {"agree": 1, "disagree": 0}}, "r²SCAN+rVV10 against PBEsol": {"on_each_member's_sign": {"agree": 2, "disagree": 0}, "on_each_pair's_order": {"agree": 1, "disagree": 0}, "mean_difference": -0.0645, "mean_absolute_difference_as_percent_of_the_mean_size": 9.6, "mean_absolute_difference_in_changes_between_members_as_percent_of_their_mean_size": 5.7}, "RPBE against PBEsol": {"on_each_member's_sign": {"agree": 2, "disagree": 0}, "on_each_pair's_order": {"agree": 1, "disagree": 0}, "mean_difference": -0.01, "mean_absolute_difference_as_percent_of_the_mean_size": 1.5, "mean_absolute_difference_in_changes_between_members_as_percent_of_their_mean_size": 6.8}}}, {"quantity": "energy at the step's foot, from the terrace, in eV", "methods_and_checks": ["Plane-wave PAW in the DFT code. Sites and paths were searched on a learned potential that was corrected to each member's first method, and were converged in every semilocal one, while any hybrid's values are single points. The steps lie only four to six rows apart, and wider terraces weren't tried. That, the slab's thinness and its k-mesh can each move a small value by a large part of itself. It is negative where the step's foot binds the adatom more strongly than the terrace does. It wasn't checked against measurements."], "members": [{"member": "a B step (with a triangular microfacet) of Rh(111)", "note": "Its own record lists a doubt.", "PBEsol": -0.712, "r²SCAN+rVV10": -0.688, "RPBE": -0.443}, {"member": "a close-packed step of Rh(100)", "note": "Its own record lists a doubt.", "PBEsol": -0.298, "r²SCAN+rVV10": -0.271, "RPBE": -0.146}, {"member": "an A step (with a square microfacet) of Rh(111)", "note": "Its own record lists a doubt.", "PBEsol": -0.81, "r²SCAN+rVV10": -0.798, "RPBE": -0.537}], "agreement": {"margin": 0.02, "all methods": {"on_each_member's_sign": {"agree": 3, "disagree": 0}, "on_each_pair's_order": {"agree": 3, "disagree": 0}}, "r²SCAN+rVV10 against PBEsol": {"on_each_member's_sign": {"agree": 3, "disagree": 0}, "on_each_pair's_order": {"agree": 3, "disagree": 0}, "mean_difference": 0.021, "mean_absolute_difference_as_percent_of_the_mean_size": 3.5, "mean_absolute_difference_in_changes_between_members_as_percent_of_their_mean_size": 2.9}, "RPBE against PBEsol": {"on_each_member's_sign": {"agree": 3, "disagree": 0}, "on_each_pair's_order": {"agree": 3, "disagree": 0}, "mean_difference": 0.231, "mean_absolute_difference_as_percent_of_the_mean_size": 38.1, "mean_absolute_difference_in_changes_between_members_as_percent_of_their_mean_size": 23.6}}}, {"quantity": "adsorption energy at the step's foot, in eV", "methods_and_checks": ["Plane-wave PAW in the DFT code. Sites and paths were searched on a learned potential that was corrected to each member's first method, and were converged in every semilocal one, while any hybrid's values are single points. The steps lie only four to six rows apart, and wider terraces weren't tried. That, the slab's thinness and its k-mesh can each move a small value by a large part of itself. An adsorption energy is from the clean slab and the free atom, and is negative where the atom binds. Against 26 measured adsorption energies of metal atoms, nearly all on metals, r²SCAN+rVV10's median error is 26% (0.53 eV; always guessing the measured median gives 15%), and it binds too strongly in 21. That misses our mark of 10%."], "members": [{"member": "a B step (with a triangular microfacet) of Rh(111)", "note": "Its own record lists a doubt.", "PBEsol": -4.047, "r²SCAN+rVV10": -4.116, "RPBE": -2.853}, {"member": "a close-packed step of Rh(100)", "note": "Its own record lists a doubt.", "PBEsol": -4.146, "r²SCAN+rVV10": -4.217, "RPBE": -2.956}, {"member": "an A step (with a square microfacet) of Rh(111)", "note": "Its own record lists a doubt.", "PBEsol": -4.164, "r²SCAN+rVV10": -4.244, "RPBE": -2.968}], "agreement": {"margin": 0.02, "all methods": {"on_each_member's_sign": {"agree": 3, "disagree": 0}, "on_each_pair's_order": {"agree": 2, "disagree": 0, "too_close_to_tell": 1}}, "r²SCAN+rVV10 against PBEsol": {"on_each_member's_sign": {"agree": 3, "disagree": 0}, "on_each_pair's_order": {"agree": 2, "disagree": 0, "too_close_to_tell": 1}, "mean_difference": -0.0733, "mean_absolute_difference_as_percent_of_the_mean_size": 1.8, "mean_absolute_difference_in_changes_between_members_as_percent_of_their_mean_size": 9.4}, "RPBE against PBEsol": {"on_each_member's_sign": {"agree": 3, "disagree": 0}, "on_each_pair's_order": {"agree": 2, "disagree": 0, "too_close_to_tell": 1}, "mean_difference": 1.19, "mean_absolute_difference_as_percent_of_the_mean_size": 29.0, "mean_absolute_difference_in_changes_between_members_as_percent_of_their_mean_size": 5.1}}}]}